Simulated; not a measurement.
{"formula": "Ag3SbSe2S2", "space_group": "C2", "property": "point defect", "of": {"defect": "W on Sb's site"}, "method": {"name": "HSE06 supercell at one k-point, with the atoms held where r²SCAN+rVV10 left them after a search in PBEsol, and corrected for its size", "program": "VASP 6.6.1, with our DFT code for the band gap and the permittivities, and pydefect 0.10.1 for the correction"}, "notes": ["Charges from +2 to −1 were calculated, in a supercell of 48 atoms whose images lie 10.7 Å apart. There, at one mean-value k-point, away from Γ, VASP relaxed 15 defect structures with PBEsol, and then, with r²SCAN+rVV10, the best at each charge that the defect held. A relaxation stops, often at its first step in the second functional, once it is predicted to gain under 4 meV more in the first or 8 meV in the second, and that gain is counted. One that runs out of steps may have up to 50 meV left. The size correction (after Kumagai and Oba) uses a static permittivity of 10.7 to 14.6 by axis.", "Only the nearest neighbours are listed, so longer bonds may be left out.", "A shallow level's depth isn't the hybrid's own, since the model takes its mass and permittivity from the study in r²SCAN.", "Spin–orbit coupling is left out, though it is strong in the 5d shell of W, so any level or spin that involves that shell is less sure.", "The remaining notes are on the crystal's structure and ground state.", "r²SCAN+rVV10 puts Cu's and Ag's filled d levels too high, so such a compound's gap is typically 0.6 to 1.1 eV too narrow, and can close."], "caution": "Some of these results are doubtful; see the notes after them.", "values": {"host_band_gap_eV": 1.08, "stable_charges": [1, 0], "further_charges_may_be_stable": true, "transition_levels": [{"charges": "+1/0", "above_valence_band_eV": 1.06, "below_conduction_band_eV": 0.02, "kind": "shallow donor"}]}, "structure": {"cell": {"a": 12.639, "b": 5.698, "c": 6.149, "beta": 118.61}, "sites": [["Ag", "2a", 0, 0, 0], ["Ag", "4c", 0.2191, 0.3434, 0.2694], ["Sb", "2b", 0, 0.4438, 0.5], ["Se", "4c", 0.1435, 0.169, 0.8354], ["S", "4c", 0.1099, 0.6717, 0.3511]], "relaxed_in": "r²SCAN+rVV10", "starting_structure": "a calculated one from the Open Quantum Materials Database"}, "ground_state": {"method": "r²SCAN+rVV10", "program": "our DFT code", "energy_above_hull_meV_per_atom": 42, "magnetic_order": "none"}, "notes_on_the_results": {"notes": ["VASP then ran HSE06 on three of the defect's structures and on the perfect cell, with the atoms held. Those are the states that were stable in r²SCAN or might become so, with any other spin that lay lowest in PBEsol but that neither of the two could hold, and the hybrid hasn't tested any other charge. The valence-band top is the perfect cell's highest level, moved by r²SCAN's step from its k-point to the true top, and the gap of 1.1 eV is HSE06's by our DFT code. These values leave out spin–orbit coupling, which hardly changes the ground state's gap.", "As the Fermi level rises through the gap, the defect's charge goes from +1 to 0. (+1/0) is shallow: no deeper state of its electron was found, and a hydrogen-like model with a calculated band mass of 0.2 free-electron masses binds it by roughly 0.017 eV. No negative state was found to be stable in the gap (though the crossing (+1/−1) lies only 0.33 eV inside the conduction band).", "Counting from the valence-band top, the study from r²SCAN+rVV10's energies, in the same gap, has (+1/0) shallow, about 0.017 eV from the conduction-band bottom by a hydrogen-like model.", "At a charge of +1, it has 2 S at 2.21 Å and 2 Se at 2.35 Å, where Sb had 2 S at 2.38 Å and 2 Se at 2.53 Å.", "Where W has a partly filled d or f shell, its levels are less sure, since its structures and spins come from semilocal functionals, and a hybrid too can misplace such a shell. At a charge of −1 the extra electrons spread widely from each of the search's usual starting structures that settled in PBEsol, whose conduction band lies too low. So four distorted starting structures were relaxed again at a k-point where that band lies 0.09 eV higher. The lowest structure that kept those electrons localised gave no such state back at the usual k-point, with its atoms held. A DX centre isn't ruled out.", "The remaining notes are on the crystal's structure and ground state.", "The crystal's relaxation moved far from the starting structure."], "on_the_method": {"known_error": "Twenty donors' levels were 0.13 eV from measured ones on average, but the eight deeper than 0.1 eV were 0.3 off and the worst 1.2."}}, "run_times": {"this_property": ["Our DFT code, r²SCAN single point, 2 runs (8 atoms): 22 s (200 k-points) and 46 s (48 k-points) on 4 vCPUs.", "Our DFT code, r²SCAN single point with band energies (8 atoms, 120 k-points, bands at 172 k-points): 19 s on 16 vCPUs (AMD EPYC).", "Our DFT code, r²SCAN single point with band energies (8 atoms, 120 k-points, bands at 5 k-points): 25 s on 4 vCPUs (AMD EPYC).", "Our DFT code, HSE06 single point with band energies (8 atoms, 75 k-points, bands at 2 k-points): 96 s on 16 vCPUs (AMD EPYC).", "Our DFT code, r²SCAN single point with band energies (8 atoms, 5×5×5 k-mesh, bands at 4 k-points): 16 s on 4 vCPUs (AMD EPYC).", "Our DFT code, r²SCAN DFPT Γ-point phonons, permittivity and Born charges with their ground state (8 atoms, 200 k-points, further k-points of its own for the field's response): 2.3 min on 16 vCPUs (AMD EPYC).", "pydefect, finite-size charge corrections, 20 runs: 2 to 4 s each on 4 vCPUs (AMD EPYC), summing to 57 s.", "Its runs, timed or not, include those on the perfect crystal, and the semilocal search for the defect's structures."]}}